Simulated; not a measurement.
{"formula": "Sb6O13", "space_group": "Imm2", "property": "band gap", "method": {"name": "HSE06, without phonons or spin–orbit coupling, but for the values that name the coupling", "program": "dft", "known_error": "In our tests on 31 oxides and halides of Zn, Cd, Ga, In, Ge, Sn or Sb, HSE06's gap was nearly always narrower than the measured one, by 0.55 eV on average."}, "notes": ["HSE06's band edges were sought on its k-mesh, at points where the ground state's bands lie at or near their edges, and where its own levels pointed to a narrower gap. So a place that symmetry doesn't fix is usually taken from those bands, and is only rough.", "The change that spin–orbit coupling makes to the gap is from HSE06 made self-consistent with it.", "Coordinates of k are in the reciprocal axes of the conventional cell."], "values": {"band_gap_eV": 3.22, "gap_type": "indirect", "valence_top_at": "near k = (0, 0.6, 0)", "conduction_bottom_at": "Γ", "least_direct_gap_eV": 3.66, "least_direct_gap_at": "Γ", "band_gap_with_spin_orbit_eV": 3.22, "least_direct_gap_with_spin_orbit_eV": 3.66}, "structure": {"cell": {"a": 7.235, "b": 7.259, "c": 10.422}, "sites": [["Sb", "4c", 0.2349, 0, 0], ["Sb", "4c", 0.25, 0, 0.4875], ["Sb", "4d", 0, 0.2528, 0.2416], ["O", "2a", 0, 0, 0.1686], ["O", "2a", 0, 0, 0.5546], ["O", "2a", 0, 0, 0.9115], ["O", "2b", 0, 0.5, 0.3063], ["O", "2b", 0, 0.5, 0.9224], ["O", "8e", 0.1908, 0.2884, 0.1069], ["O", "8e", 0.1959, 0.2081, 0.3678]], "relaxed_in": "r²SCAN", "starting_structure": "a calculated one from the Materials Project"}, "ground_state": {"method": "r²SCAN", "program": "dft", "energy_above_hull_meV_per_atom": 55, "band_gap_eV": 2.52, "band_gap_with_spin_orbit_eV": 2.53, "magnetic_order": "none"}, "run_times": {"this_property": ["HSE06 single point with band energies, 2 runs (19 atoms): 47 s (16 k-points, bands at 1 k-point) and 51 s (48 k-points, bands at 5 k-points) on 16 vCPUs (Intel Xeon).", "HSE06+SOC single point with band energies (19 atoms, 16 k-points, bands at 1 k-point): 65 s on 32 vCPUs (AMD EPYC).", "Together these used 61 vCPU-minutes."]}}